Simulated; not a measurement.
{"formula": "VPd9Ga2", "space_group": "P4/mmm", "property": "relaxed structure and formation energy", "method": {"name": "r²SCAN", "program": "dft", "known_error": "On magnetic metals in our tests, it missed measured formation enthalpies by 0.08 eV per atom and volumes by 2% on average. Its competing phases and elements may have used any of our builds. Put on one zero, their energies agreed within 0.13 meV per atom in nine of ten, but about one magnetic run in fifty ended in another state."}, "notes": ["A learned potential took the relaxation's first steps, and DFT finished it. No distortion of lower symmetry was looked for, except any that an order of spins or orbitals brings, so the crystal may be unstable against one.", "The hull is built from a list of measured and predicted phases of these elements, in the same method. Most of those were relaxed by a learned potential and then loosely by DFT, which in a few left the potential's cell as it was.", "In our tests the cohesive energies of 22 transition metals missed by 0.4 eV per atom on average, and a compound carries its elements' errors in proportion.", "The states at the Fermi level are averaged over about 0.1 eV.", "A label such as Pd1 counts that element's sites, in the structure's order.", "The formation energy is relative to bcc V, fcc Pd (ferromagnetic in r²SCAN, unlike the real metal; the moments lower that metal by about 10 meV per Pd atom) and α-Ga.", "Our list of phases has no other structure of this formula, so none was compared.", "r²SCAN can give a metal moments that are too large, or that the real one lacks, and can choose the wrong order."], "values": {"formation_energy_eV_per_atom": -0.417, "energy_above_hull_meV_per_atom": 18, "cohesive_energy_eV_per_atom": 4.35, "band_gap_eV": 0.0, "states_at_fermi_level_per_eV_per_atom": 0.7, "unenhanced_sommerfeld_coefficient_mJ_per_K2_per_mol_of_atoms": 1.64, "density_g_per_cm3": 10.89, "volume_Å3_per_atom": 14.58, "magnetic_order": "antiferromagnetic", "kind_of_order_is_decided_in_this_method": true, "net_moment_μB_per_formula_unit": 0.0, "dimensions_of_bonding": 3, "is_polar": false, "nearest_neighbours_Å": {"Pd–Ga": 2.71, "Pd–Pd": 2.71, "V–Pd": 2.71}, "neighbours": {"V": "12 Pd (8 at 2.71 and 4 at 2.74 Å) [cuboctahedron]", "Pd1": "8 Pd at 2.71 Å and 4 V at 2.74 Å [cuboctahedron]", "Pd2": "4 Ga at 2.71 Å and 8 Pd (4 at 2.74 and 4 at 2.76 Å) [cuboctahedron]", "Pd3": "4 Ga at 2.74 Å and 8 Pd at 2.76 Å [cuboctahedron]", "Pd4": "2 V at 2.71 Å, 8 Pd (2 at 2.71, 4 at 2.74 and 2 at 2.76 Å) and 2 Ga at 2.81 Å [cuboctahedron]", "Ga": "12 Pd (4 at 2.71, 4 at 2.74 and 4 at 2.81 Å) [cuboctahedron]"}, "shortest_distances_of_other_pairs_Å": {"Ga–Ga": 3.78, "V–V": 3.88, "V–Ga": 3.94}, "lowest_mixture_of_other_formulas": [{"formula": "Pd13Ga5", "space_group": "C2/m", "share_of_atoms": 0.6, "formation_energy_eV_per_atom": -0.558, "structure_is_from": "the Materials Project"}, {"formula": "VPd5", "space_group": "Cmmm", "share_of_atoms": 0.2, "formation_energy_eV_per_atom": -0.224, "structure_is_from": "Alexandria"}, {"formula": "VPd3", "space_group": "I4/mmm", "share_of_atoms": 0.2, "formation_energy_eV_per_atom": -0.278, "structure_is_from": "the Materials Project"}], "energy_above_that_mixture_meV_per_atom": 18}, "structure": {"cell": {"a": 3.875, "c": 11.654}, "sites": [["V", "1a", 0, 0, 0], ["Pd", "1c", 0.5, 0.5, 0], ["Pd", "2e", 0, 0.5, 0.5], ["Pd", "2h", 0.5, 0.5, 0.3313], ["Pd", "4i", 0, 0.5, 0.1631], ["Ga", "2g", 0, 0, 0.338]], "relaxed_in": "r²SCAN", "before_relaxation": {"source": "a calculated one, made by putting other elements into a structure from the Materials Project or the Crystallography Open Database and relaxing it with the learned potential PET-OMat", "space_group": "P4/mmm", "cell": {"a": 3.915, "c": 11.707}, "sites": [["V", "1a", 0, 0, 0], ["Pd", "1c", 0.5, 0.5, 0], ["Pd", "2e", 0, 0.5, 0.5], ["Pd", "2h", 0.5, 0.5, 0.3299], ["Pd", "4i", 0, 0.5, 0.1603], ["Ga", "2g", 0, 0, 0.3381]]}}, "notes_on_the_results": {"notes": ["The relaxed crystal is itself among the listed phases, one from Alexandria."]}, "run_times": {"relaxation_and_ground_state": ["The learned potential PET-OMat, first guess at the structure, which DFT may not use (12 atoms): 12 s on 4 vCPUs (AMD EPYC).", "r²SCAN single point, 4 runs: from 8 s (12 atoms, 256 k-points, light settings) to 2.3 min (24 atoms, 294 k-points, spin-polarised) on 4 vCPUs, summing to 3.0 min.", "r²SCAN single point, 4 runs (spin-polarised): from 17 s to 32 s (both of those: 24 atoms, 128 k-points, light settings) on 16 vCPUs (AMD EPYC), summing to 94 s.", "r²SCAN relaxation, 2 runs (spin-polarised, 5 steps): 25 s (12 atoms, 200 k-points) and 51 s (24 atoms, 128 k-points) on 16 vCPUs (AMD EPYC).", "r²SCAN single point, 2 runs (24 atoms, 128 k-points, spin-polarised, light settings): 44 to 48 s each on 16 vCPUs (AMD EPYC).", "r²SCAN single point with band energies (24 atoms, 294 k-points, bands at 72 k-points, spin-polarised): 4.5 min on 4 vCPUs (Intel Xeon 6975P-C).", "Together these used 1.7 vCPU-hours."]}}